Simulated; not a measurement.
{"material": "amorphous Ti₀.₉Hf₀.₁O₁.₄₅N₀.₃₆ on 4H-SiC", "family": "amorphous insulators on GaN and silicon carbide", "design": {"channel": "4H-SiC", "host": "Ti", "guest": "Hf", "share": 0.1, "nitrogen": 0.2}, "what": "one cell of amorphous Ti₀.₉Hf₀.₁O₁.₄₅N₀.₃₆", "formula": "Hf4Ti34N14O55", "method": "Quenched from the melt with the learned potential PET-MAD, which also gave the vibrations, and relaxed with its cell in r²SCAN (our DFT code). The gap with vibrations is from one snapshot, so its difference from the gap at rest is noisy. A gap is at Γ. It passes over one filled level for every 20 anions, and up to as many empty ones that are spread over fewer than ten atoms. The optical permittivity is from r²SCAN in VASP.", "check_against_measurements": {"summary": "Barriers for holes were compared with 18 photoemission values from three groups, mostly of simple oxides on GaN. A change of insulator within one group's values was 0.63 eV off, against 1.03 eV for predicting no change, but among the metal oxides alone it was hardly better than predicting no change. Barriers for electrons failed the same check (1.6 eV off, no better than no change), and oxynitrides, the interface's own dipole and the other properties are unchecked.", "properties": {"barrier for holes": {"bar": "missed, with an error in a change of 0.63 eV, where 0.5 was allowed and predicting no change gives 1.03", "least_change_taken_as_resolved": "0.65 eV"}}, "failed": {"barrier for electrons": "an error in a change of 1.63 eV, against a bar of 0.50 and 1.60 for predicting no change"}}, "known_limit": "Against 12 measured cases on GaN and SiC, ten of this method's conduction edges were within about 0.8 eV, as often high as low. MgO's was about 3 eV too low, and that of an oxide of Al and Ti 1.5 eV too high. So a change in the barrier for electrons between insulators was no better than predicting none.", "caveats": ["By our own rule, a cell is partly crystallised if its cations' strongest Bragg peak is over half a perfect crystal's. Glassy ones have 0.15 to 0.4 of it, and some lie between.", "The hybrid's gaps of these glasses can miss those of real films by about 2 eV either way. Silica's is 9.9 eV against a measured 8.9 (Afanas'ev and Stesmans, 2000), and MgO's barriers on GaN are 2.3 eV for holes and 0.1 for electrons, against a measured 1.2 and 2.8 (Supardan and colleagues, 2019)."], "quench_ps": 14.1, "partly_crystallised": false, "gap_ev": {"r2scan": 2.487, "hse06": 3.429, "dielectric_dependent_pbe0": 3.452, "dielectric_dependent_pbe0_with_vibrations": 3.32}, "cations": {"Hf": {"anions_around": 7.0, "median_bond_angstrom": 2.156}, "Ti": {"anions_around": 5.5, "median_bond_angstrom": 1.956}}, "largest_force_left_ev_angstrom": 0.048, "structure_from_learned_potential": {"lattice_angstrom": [[10.822, 0.0, 0.0], [0.0, 10.822, 0.0], [0.0, 0.0, 10.822]], "sites_fractional": [["Ti", 0.7058, 0.8703, 0.6443], ["O", 0.097, 0.6201, 0.8557], ["O", 0.0014, 0.49, 0.3361], ["Ti", 0.8841, 0.2879, 0.7405], ["O", 0.9501, 0.9854, 0.1365], ["O", 0.22, 0.5933, 0.2179], ["O", 0.3068, 0.8401, 0.6474], ["Ti", 0.6619, 0.1952, 0.9606], ["O", 0.9585, 0.2094, 0.0898], ["O", 0.498, 0.4524, 0.5024], ["O", 0.6222, 0.6492, 0.3942], ["O", 0.487, 0.4672, 0.823], ["O", 0.1425, 0.3991, 0.1153], ["N", 0.276, 0.013, 0.4612], ["Ti", 0.2614, 0.1636, 0.34], ["Hf", 0.0896, 0.8689, 0.1999], ["Ti", 0.8468, 0.6026, 0.6637], ["O", 0.73, 0.4065, 0.4166], ["Ti", 0.9668, 0.3158, 0.4598], ["Ti", 0.709, 0.7495, 0.2658], ["O", 0.0554, 0.9056, 0.5608], ["Ti", 0.4411, 0.8701, 0.7525], ["Ti", 0.0803, 0.5646, 0.4795], ["Ti", 0.4918, 0.6836, 0.5136], ["O", 0.8064, 0.7594, 0.7329], ["O", 0.7102, 0.3025, 0.6599], ["O", 0.395, 0.4592, 0.0231], ["Ti", 0.9131, 0.0682, 0.9873], ["N", 0.2244, 0.4782, 0.468], ["O", 0.922, 0.6764, 0.5221], ["O", 0.2292, 0.4946, 0.7236], ["N", 0.3809, 0.7339, 0.8565], ["Ti", 0.6201, 0.1468, 0.6503], ["Ti", 0.3112, 0.4443, 0.1694], ["O", 0.6382, 0.6414, 0.9329], ["Ti", 0.4734, 0.5977, 0.9308], ["O", 0.1546, 0.687, 0.5867], ["N", 0.654, 0.1314, 0.1955], ["N", 0.0937, 0.2119, 0.4068], ["Ti", 0.3184, 0.1471, 0.6211], ["Hf", 0.7488, 0.8249, 0.9233], ["O", 0.6874, 0.5786, 0.6198], ["Hf", 0.7818, 0.5171, 0.9712], ["Ti", 0.0334, 0.76, 0.9367], ["Ti", 0.4179, 0.3164, 0.8806], ["Ti", 0.0425, 0.5316, 0.1768], ["O", 0.7271, 0.0229, 0.9911], ["Ti", 0.4816, 0.2117, 0.1884], ["N", 0.9891, 0.4577, 0.5964], ["O", 0.6931, 0.5794, 0.1823], ["Ti", 0.614, 0.9655, 0.1501], ["Ti", 0.3468, 0.6968, 0.2457], ["Ti", 0.0613, 0.0833, 0.5371], ["O", 0.9159, 0.4845, 0.0897], ["Ti", 0.2138, 0.8515, 0.4988], ["O", 0.0412, 0.3137, 0.8135], ["O", 0.003, 0.9894, 0.3567], ["O", 0.4411, 0.5442, 0.2624], ["O", 0.4647, 0.0508, 0.6416], ["O", 0.2813, 0.8504, 0.195], ["N", 0.1651, 0.0925, 0.683], ["O", 0.2696, 0.2581, 0.9457], ["N", 0.5997, 0.8847, 0.3049], ["O", 0.4923, 0.2224, 0.0213], ["N", 0.1625, 0.122, 0.187], ["O", 0.704, 0.8181, 0.1041], ["N", 0.6143, 0.1379, 0.4687], ["O", 0.3702, 0.7578, 0.4123], ["O", 0.5773, 0.3349, 0.2646], ["Ti", 0.6961, 0.222, 0.338], ["N", 0.8651, 0.4814, 0.7974], ["O", 0.7286, 0.034, 0.6885], ["Ti", 0.9946, 0.1293, 0.2515], ["O", 0.6045, 0.8709, 0.8101], ["O", 0.7943, 0.8911, 0.5038], ["O", 0.922, 0.907, 0.908], ["O", 0.1123, 0.7733, 0.367], ["O", 0.8698, 0.2338, 0.3313], ["O", 0.3251, 0.2557, 0.4924], ["O", 0.3636, 0.286, 0.7161], ["O", 0.124, 0.8289, 0.7913], ["O", 0.0781, 0.0948, 0.9298], ["O", 0.1626, 0.8787, 0.0079], ["O", 0.8745, 0.6874, 0.9527], ["O", 0.4206, 0.7045, 0.0851], ["Ti", 0.6065, 0.5029, 0.2984], ["Ti", 0.1707, 0.9879, 0.827], ["O", 0.3391, 0.9721, 0.86], ["N", 0.3357, 0.2954, 0.2411], ["O", 0.5669, 0.2023, 0.8188], ["N", 0.5466, 0.8337, 0.5778], ["Ti", 0.9372, 0.8294, 0.4458], ["O", 0.3906, 0.6136, 0.6268], ["Ti", 0.3451, 0.8513, 0.019], ["Ti", 0.0622, 0.4668, 0.764], ["Ti", 0.3332, 0.4343, 0.5809], ["Hf", 0.4943, 0.9874, 0.4344], ["N", 0.938, 0.2011, 0.5899], ["O", 0.4712, 0.9525, 0.06], ["O", 0.7017, 0.3513, 0.9946], ["O", 0.8707, 0.779, 0.2925], ["Ti", 0.6501, 0.4269, 0.5607], ["O", 0.0448, 0.7091, 0.1126], ["O", 0.4207, 0.0773, 0.2826], ["Ti", 0.2385, 0.6802, 0.731], ["Ti", 0.1371, 0.2259, 0.046], ["O", 0.8308, 0.1874, 0.8657]]}, "structure_after_r2scan": {"lattice_angstrom": [[11.005, -0.097, 0.246], [-0.097, 10.667, -0.045], [0.246, -0.045, 10.783]], "sites_fractional": [["Ti", 0.7023, 0.866, 0.6437], ["O", 0.1013, 0.6187, 0.8597], ["O", 0.0077, 0.4951, 0.3347], ["Ti", 0.8791, 0.2895, 0.7476], ["O", 0.9429, 0.984, 0.1373], ["O", 0.2211, 0.5979, 0.2067], ["O", 0.3087, 0.8424, 0.6462], ["Ti", 0.6616, 0.1932, 0.9745], ["O", 0.9684, 0.2113, 0.0999], ["O", 0.4973, 0.4659, 0.4956], ["O", 0.6187, 0.6511, 0.3907], ["O", 0.4966, 0.4678, 0.8185], ["O", 0.1438, 0.4004, 0.1113], ["N", 0.2507, 0.0193, 0.4672], ["Ti", 0.2478, 0.1581, 0.342], ["Hf", 0.0982, 0.8824, 0.2008], ["Ti", 0.8501, 0.6003, 0.6663], ["O", 0.7194, 0.4065, 0.4066], ["Ti", 0.9601, 0.3032, 0.4709], ["Ti", 0.711, 0.7477, 0.2623], ["O", 0.048, 0.9059, 0.5657], ["Ti", 0.4432, 0.8676, 0.7475], ["Ti", 0.0818, 0.5612, 0.4786], ["Ti", 0.4818, 0.6845, 0.5056], ["O", 0.8057, 0.7613, 0.7319], ["O", 0.7107, 0.3043, 0.6539], ["O", 0.3942, 0.4621, 0.0172], ["Ti", 0.9167, 0.0684, 0.9889], ["N", 0.2336, 0.4927, 0.4542], ["O", 0.9322, 0.6749, 0.5254], ["O", 0.224, 0.4882, 0.7151], ["N", 0.3794, 0.7321, 0.8552], ["Ti", 0.6148, 0.1493, 0.6562], ["Ti", 0.3082, 0.4442, 0.165], ["O", 0.6428, 0.6425, 0.9318], ["Ti", 0.4785, 0.6, 0.9259], ["O", 0.1545, 0.6869, 0.5897], ["N", 0.6547, 0.1406, 0.1773], ["N", 0.0877, 0.2101, 0.4073], ["Ti", 0.3212, 0.1508, 0.621], ["Hf", 0.751, 0.8258, 0.9174], ["O", 0.6978, 0.5726, 0.6162], ["Hf", 0.7818, 0.522, 0.9844], ["Ti", 0.035, 0.7616, 0.9403], ["Ti", 0.4265, 0.3138, 0.8796], ["Ti", 0.0445, 0.5366, 0.1737], ["O", 0.7286, 0.0158, 0.9884], ["Ti", 0.4724, 0.2064, 0.1912], ["N", 0.9903, 0.4524, 0.5963], ["O", 0.6888, 0.5737, 0.1775], ["Ti", 0.6195, 0.9656, 0.146], ["Ti", 0.3459, 0.7009, 0.2407], ["Ti", 0.0737, 0.079, 0.5529], ["O", 0.9179, 0.4881, 0.0924], ["Ti", 0.205, 0.8461, 0.5037], ["O", 0.0353, 0.3111, 0.8133], ["O", 0.9969, 0.9785, 0.3512], ["O", 0.4351, 0.5446, 0.2583], ["O", 0.4621, 0.0479, 0.6341], ["O", 0.2844, 0.8546, 0.1919], ["N", 0.1719, 0.0976, 0.6944], ["O", 0.2763, 0.252, 0.9442], ["N", 0.6093, 0.8913, 0.3054], ["O", 0.4927, 0.2297, 0.0246], ["N", 0.158, 0.1016, 0.1914], ["O", 0.7063, 0.8137, 0.1024], ["N", 0.612, 0.1428, 0.4654], ["O", 0.372, 0.7691, 0.4079], ["O", 0.5618, 0.331, 0.271], ["Ti", 0.6907, 0.2249, 0.3322], ["N", 0.8664, 0.4822, 0.8002], ["O", 0.7208, 0.0352, 0.6819], ["Ti", 0.9864, 0.1252, 0.2541], ["O", 0.6028, 0.8669, 0.8092], ["O", 0.7933, 0.8871, 0.5012], ["O", 0.9279, 0.9108, 0.9064], ["O", 0.1169, 0.7762, 0.366], ["O", 0.8621, 0.2221, 0.3443], ["O", 0.3142, 0.2616, 0.493], ["O", 0.3849, 0.284, 0.7104], ["O", 0.1284, 0.8312, 0.7939], ["O", 0.0827, 0.0977, 0.9366], ["O", 0.17, 0.8858, 0.0074], ["O", 0.8773, 0.6908, 0.9518], ["O", 0.4265, 0.7108, 0.0825], ["Ti", 0.5938, 0.5015, 0.2981], ["Ti", 0.1804, 0.9884, 0.8367], ["O", 0.3474, 0.9736, 0.8626], ["N", 0.3236, 0.2871, 0.2279], ["O", 0.5693, 0.1984, 0.8245], ["N", 0.5472, 0.8287, 0.5773], ["Ti", 0.9342, 0.8272, 0.4412], ["O", 0.3853, 0.6157, 0.6279], ["Ti", 0.3509, 0.858, 0.0172], ["Ti", 0.0593, 0.4654, 0.7652], ["Ti", 0.3279, 0.4373, 0.5682], ["Hf", 0.5002, 0.9858, 0.4344], ["N", 0.9401, 0.1933, 0.6025], ["O", 0.4761, 0.96, 0.0646], ["O", 0.7024, 0.3534, 0.9973], ["O", 0.8679, 0.7624, 0.2953], ["Ti", 0.6444, 0.4263, 0.5572], ["O", 0.0473, 0.7158, 0.1127], ["O", 0.4179, 0.0757, 0.2961], ["Ti", 0.2394, 0.6793, 0.7331], ["Ti", 0.1468, 0.222, 0.0551], ["O", 0.8308, 0.1868, 0.8757]]}, "run_times": ["r²SCAN and HSE06 on the channel's crystal in our DFT code (8 atoms): 8 s on 16 vCPUs (Intel Xeon).", "melt, quench and vibrations of the glass with PET-MAD, 6 runs (107 atoms): 1,695 to 2,465 s each on 4 vCPUs (AMD EPYC).", "r²SCAN relaxation of the glass in our DFT code, 6 runs (107 atoms): 314 to 590 s each on 16 vCPUs (Intel Xeon).", "levels of the glass in our DFT code, once with HSE06 and twice with dielectric-dependent PBE0, 6 runs (107 atoms): 467 to 957 s each on 16 vCPUs (Intel Xeon).", "melt and quench of the insulator on the channel with PET-MAD, 10 runs (286 atoms): 889 to 2,749 s each on 16 vCPUs (AMD EPYC, Intel Xeon).", "r²SCAN relaxation of the stack in our DFT code, 10 runs (382 atoms): 226 to 854 s each on 16 vCPUs (Intel Xeon)."]}